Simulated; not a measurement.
{"title": "SiH₂Cl₂(g) + H* → SiH₂Cl* + HCl(g), at a surface C atom at a step's edge on H-covered 4H-SiC(0001) with bilayer steps", "sort": "exchange with a surface group", "process": "epitaxy on 4H-SiC from the vapour, or its doping, pretreatment or contamination", "equation": "SiH₂Cl₂(g) + H* → SiH₂Cl* + HCl(g)", "surface": "H-covered 4H-SiC(0001) with bilayer steps: the face that ends in Si, with a strip of the top bilayer, four zigzag chains wide, that runs along ⟨11-20⟩ and repeats every eight. The slab is two atomic layers thinner between the strips. The site is at the edge that ends in atoms with one dangling bond each. At the other edge, a top atom of Si is bonded to the lower terrace, and one of C bears two H. The terraces are far narrower than an off-axis wafer's, and only one of the polytype's two sorts of bilayer is on top. Each dangling bond bears H. The site is a surface C atom at a step's edge. In the equation, * marks a group on the surface.", "molecules": ["dichlorosilane"], "series": [{"series": "exchange with a surface group, as the face changes (reaction: SiH₂Cl₂(g) + H* → SiH₂Cl* + HCl(g); crystal: 4H-SiC; cover of the other sites: H)", "what_changes": "the face", "here": "(0001) with bilayer steps, at a surface C atom at a step's edge"}, {"series": "exchange with a surface group, as the reaction changes (crystal: 4H-SiC; face: (0001) with bilayer steps; cover of the other sites: H; at a surface C atom at a step's edge)", "what_changes": "the reaction", "here": "SiH₂Cl₂(g) + H* → SiH₂Cl* + HCl(g)"}], "method": {"slab": "The slab has 6 atomic layers, and was built at the bulk's r²SCAN+rVV10 lattice constants. Its lowest two layers are held, as is the underside's ending of H. The top's reconstruction and cover were chosen, and weren't tested against others. For this record DFT relaxed all but the 96 held atoms of the slab's 224 (Si₈₀C₈₀H₆₄), in a periodic cell of 12.30 by 21.30 Å at 90° (2.62 nm²) that is 25 Å high.", "dft": "Plane-wave PAW DFT in our DFT code, with a cutoff of 510 eV (around which the plane waves fade out), the single k-point (0.25, 0.25), Gaussian smearing of 0.02 eV and a dipole correction. Each gas is one molecule in a box, at the same cutoff. Structures were converged on r²SCAN+rVV10's own forces, to 0.03 eV/Å unless a doubt says otherwise, by our optimiser, in which a learned potential only chooses the next point. Each energy is then a single point with a search for lower electronic states, magnetic ones included. The values in HSE06-D3(BJ), rev-vdW-DF2, RPBE and ωB97M-V are such single points on r²SCAN+rVV10's structures, and not those methods' own minima or saddles. RPBE has no dispersion term, so can put a state that dispersion binds, as it does a large adsorbed molecule, far too high.", "search": "Paths were searched with the potential PET-MAD (PET-MAD-S 1.6, learned from r²SCAN without spin), with D3(BJ) added. From 2 choices of reacting atoms it relaxed 97 poses with the bonds half made, tried to climb from 9 of them to saddles, and drove the bonds from 10 other starts, and found 9 paths, repeats included. The choices were of these sorts: the two bonds swap partners; the molecule's Si atom gives one of its own H atoms to the leaving group, and takes the surface's. 3 of the lowest paths were then tried in DFT. The record gives one that runs downhill from the gas if there is one, and otherwise the lowest, preferring those without side reactions. Each saddle has a negative curvature in DFT, and was followed down on both sides. A lower path, or another reaction altogether, may exist. Any barrier between the gas and the path's start wasn't searched for in DFT.", "zero_point_terms": "They are harmonic, from the vibrations of 12 atoms at and around the reacting bonds, with all the others held. Each is for r²SCAN+rVV10's own states, and needn't suit a method whose value is between others.", "warnings": "The optimiser's points go through the program's interface for dynamics, which can warn of a trajectory's energy whenever the search jumps to an unrelated structure. A real change of electronic state at a given structure shows against its single point, and is then listed as a doubt."}, "known_errors": ["This sort of step hasn't been checked against measurements. Where 17 of our saddles' energies from the gas were set against experiments, mostly for small molecules on silicon and metals, r²SCAN+rVV10 was off by 0.38 eV on average (70% of their mean size), and too low in 16. On the same structures the error was 0.30 eV (55%) in rev-vdW-DF2, 0.28 eV (51%) in RPBE.", "In 94 random steps of this kind, a second search with two to four times the tries found a path more than 0.1 eV lower, or one with no barrier, in 6, where barriers averaged 1.0 eV. Six slower ones hadn't ended, and neither search can find a mechanism that wasn't among its routes.", "On our structures, mostly of non-metals, VASP's single points repeated 133 of r²SCAN+rVV10's barriers to 0.008 eV on average (1% of their mean size), and 159 reaction energies to 0.012 eV (1%). A finer k-mesh moved such values by under 0.01 eV on average (under 1%), and by 0.17 eV at most.", "Energies are electronic ones, extrapolated to no smearing, with no zero-point, thermal or entropy terms and no spin–orbit coupling. They hold for this slab and coverage, and the slab's size wasn't varied for this case."], "reacting_bonds": {"site_and_mechanism": "the two bonds swap partners", "bonds_to_form": ["Si225–C30", "Cl226–H223"], "bonds_to_break": ["Si225–Cl226", "C30–H223"]}, "outcome": "One saddle was found on the path.", "values": [{"quantity": "barrier", "definition": "The energy of the saddle less that of the adsorbed complex. The path itself starts 0.03 eV above the latter, and no barrier between those two was calculated.", "eV": {"r²SCAN+rVV10": 3.46, "HSE06-D3(BJ)": 3.36, "rev-vdW-DF2": 3.3, "RPBE": 3.32, "ωB97M-V": 3.56}, "agreement": "The slab's 4 methods with dispersion span 0.26 eV, or 8% of r²SCAN+rVV10's value.", "zero_point_term_to_add_eV": {"r²SCAN+rVV10": -0.12}}, {"quantity": "saddle's energy from the gas", "definition": "The energy of the saddle less that of the reactants apart. It's negative where the saddle lies below the gas's level.", "eV": {"r²SCAN+rVV10": 3.16, "HSE06-D3(BJ)": 2.91, "rev-vdW-DF2": 2.99, "RPBE": 3.49, "ωB97M-V": 3.18}, "agreement": "The slab's 4 methods with dispersion agree on the sign, and span 0.27 eV, or 9% of r²SCAN+rVV10's value. RPBE, without dispersion, has the same sign as r²SCAN+rVV10.", "zero_point_term_to_add_eV": {"r²SCAN+rVV10": -0.11}}, {"quantity": "reverse barrier", "definition": "The energy of the saddle less that of the path's end.", "eV": {"r²SCAN+rVV10": 2.13, "HSE06-D3(BJ)": 2.19, "rev-vdW-DF2": 2.03, "RPBE": 1.71, "ωB97M-V": 2.28}, "agreement": "The slab's 4 methods with dispersion span 0.25 eV, or 12% of r²SCAN+rVV10's value.", "zero_point_term_to_add_eV": {"r²SCAN+rVV10": -0.05}}, {"quantity": "largest rise", "definition": "Each method's own largest rise from one state to a later one, between the reactants and the products, among the states that it calculated. In r²SCAN+rVV10 it's from the adsorbed complex to the saddle.", "eV": {"r²SCAN+rVV10": 3.46, "HSE06-D3(BJ)": 3.36, "rev-vdW-DF2": 3.3, "RPBE": 3.49, "ωB97M-V": 3.56}, "agreement": "The slab's 4 methods with dispersion span 0.26 eV, or 8% of r²SCAN+rVV10's value.", "zero_point_term_to_add_eV": {"r²SCAN+rVV10": -0.12}}, {"quantity": "adsorption energy", "definition": "The energy of the adsorbed complex less that of the reactants apart. It's negative where the gas binds, before it reacts. Only places near the reacting sites were searched.", "eV": {"r²SCAN+rVV10": -0.3, "HSE06-D3(BJ)": -0.45, "rev-vdW-DF2": -0.31, "RPBE": 0.17, "ωB97M-V": -0.38}, "agreement": "The slab's 4 methods with dispersion agree on the sign, and span 0.15 eV, or 50% of r²SCAN+rVV10's value. RPBE, without dispersion, has the opposite sign to r²SCAN+rVV10.", "zero_point_term_to_add_eV": {"r²SCAN+rVV10": 0.01}}, {"quantity": "reaction energy", "definition": "The energy of the products apart less that of the reactants apart. It's negative where the step releases energy. The surface after was relaxed from this path's end, and may not be in its lowest form.", "eV": {"r²SCAN+rVV10": 1.21, "HSE06-D3(BJ)": 0.94, "rev-vdW-DF2": 1.13, "RPBE": 1.68, "ωB97M-V": 1.08}, "agreement": "The slab's 4 methods with dispersion agree on the sign, and span 0.27 eV, or 22% of r²SCAN+rVV10's value. RPBE, without dispersion, has the same sign as r²SCAN+rVV10.", "zero_point_term_to_add_eV": {"r²SCAN+rVV10": -0.09}}, {"quantity": "reaction energy before anything leaves", "definition": "The energy of the path's end less that of the reactants apart.", "eV": {"r²SCAN+rVV10": 1.03, "HSE06-D3(BJ)": 0.72, "rev-vdW-DF2": 0.96, "RPBE": 1.78, "ωB97M-V": 0.89}, "agreement": "The slab's 4 methods with dispersion agree on the sign, and span 0.31 eV, or 30% of r²SCAN+rVV10's value. RPBE, without dispersion, has the same sign as r²SCAN+rVV10.", "zero_point_term_to_add_eV": {"r²SCAN+rVV10": -0.06}}, {"quantity": "desorption energy of what leaves", "definition": "The energy of the products apart less that of the path's end. It includes the surface's relaxation afterwards, and no barrier to it was searched for.", "eV": {"r²SCAN+rVV10": 0.18, "HSE06-D3(BJ)": 0.22, "rev-vdW-DF2": 0.18, "RPBE": -0.1, "ωB97M-V": 0.18}, "agreement": "The slab's 4 methods with dispersion agree on the sign, and span 0.04 eV, or 22% of r²SCAN+rVV10's value. RPBE, without dispersion, has the opposite sign to r²SCAN+rVV10.", "zero_point_term_to_add_eV": {"r²SCAN+rVV10": -0.03}}], "rate_constants": {"about": "log₁₀ of rates in s⁻¹ over one saddle at one site, by harmonic transition-state theory. Each takes its method's energies, and r²SCAN+rVV10's quantum vibrations of the atoms that the zero-point terms cover, with those under 50 cm⁻¹ raised to that. The spread is that of the methods with dispersion. It isn't the whole error, since tunnelling, other paths, anharmonic motion and the other atoms' entropy are left out. None is given where a barrier is too low for the theory, or from a molecule that the method binds by under 3kT. They haven't been checked against measurements, and aren't rates of growth or etching.", "tables": [{"of": "From the gas over the saddle. It's for a free site and an ideal gas at 1 Torr, and holds while adsorbed molecules mostly desorb again. None is given where they would mostly fill the site.", "rates": [{"celsius": 1100, "log10_per_second": {"r²SCAN+rVV10": -8.0, "HSE06-D3(BJ)": -7.1, "rev-vdW-DF2": -7.4, "RPBE": -9.3, "ωB97M-V": -8.1}, "spread_in_decades": 1.0}, {"celsius": 1350, "log10_per_second": {"r²SCAN+rVV10": -6.1, "HSE06-D3(BJ)": -5.3, "rev-vdW-DF2": -5.6, "RPBE": -7.2, "ωB97M-V": -6.2}, "spread_in_decades": 0.9}, {"celsius": 1600, "log10_per_second": {"r²SCAN+rVV10": -4.7, "HSE06-D3(BJ)": -4.0, "rev-vdW-DF2": -4.2, "RPBE": -5.6, "ωB97M-V": -4.7}, "spread_in_decades": 0.7}]}, {"of": "From the adsorbed complex over the saddle. The molecule can desorb instead, so this doesn't rank gases by how readily they react.", "rates": [{"celsius": 1100, "log10_per_second": {"r²SCAN+rVV10": null, "HSE06-D3(BJ)": 1.5, "rev-vdW-DF2": null, "RPBE": null, "ωB97M-V": 0.8}}, {"celsius": 1350, "log10_per_second": {"r²SCAN+rVV10": null, "HSE06-D3(BJ)": 3.3, "rev-vdW-DF2": null, "RPBE": null, "ωB97M-V": null}}]}]}, "states": {"about": "All of these are r²SCAN+rVV10's, unless a key names another method. An atom's number is its place in the cell, and a bonded neighbour is any atom within about 1.3 times the sum of the covalent radii, which at a saddle can be a mere contact. Energies count from the surface before the step, with any arriving gas far away. An imaginary wavenumber is from DFT's curvature along a direction that the optimiser's model gave, so its size is a lower limit. Stiff vibrations are the harmonic ones above 1300 cm⁻¹, of the atoms around the reacting bonds alone. Bader's charges are left out where their basins were doubtful, and on a slab with covalent bonds between like atoms, where their signs can mislead. Löwdin's are on another scale, and are too positive by the electrons that their orbitals miss, as their mean shows. A slab's gap and edges are those of the whole thin slab at its k-points, surface states and underside included, so they aren't the material's own. Those points omit Γ, so they can overstate even the slab's gap, and serve only to compare states. Where a molecule has no bound empty level, its LUMO is a state of its box. The dipole is the whole cell's, and is positive where its positive end is on top.", "in_order": [{"state": "the surface before the step", "is": "a minimum", "lengths_Å": {"C30–H223": 1.1}, "stiff_vibrations_per_cm": [2171, 2179, 3013], "bonded_neighbours_Å": {"C30": "H223 1.10, Si14 1.87, Si15 1.87, Si46 1.88", "H223": "C30 1.10"}, "loewdin_charges_e": {"C30": -0.95, "H223": 0.21, "mean of all atoms": 0.04}, "gap_eV": {"r²SCAN+rVV10": 3.36, "HSE06-D3(BJ)": 3.98}, "band_edges_from_the_vacuum_eV": {"r²SCAN+rVV10": {"highest_filled": -5.94, "lowest_empty": -2.58}, "HSE06-D3(BJ)": {"highest_filled": -6.33, "lowest_empty": -2.34}}, "dipole_e_Å": -2.38}, {"state": "the arriving gas", "is": "a molecule of SiH₂Cl₂", "lengths_Å": {"Si225–Cl226": 2.04}, "stiff_vibrations_per_cm": [2268, 2280], "bonded_neighbours_Å": {"Si225": "H228 1.47, H229 1.47, Cl226 2.04, Cl227 2.04", "Cl226": "Si225 2.04"}, "loewdin_charges_e": {"Si225": 0.97, "Cl226": -0.24, "mean of all atoms": 0.07}, "homo_lumo_gap_eV": {"r²SCAN+rVV10": 7.38, "HSE06-D3(BJ)": 8.03}}, {"state": "the adsorbed complex", "is": "a minimum off the path, the lowest that was found with the gas whole, which may lie at another site", "energy_eV": -0.3, "lengths_Å": {"Si225–Cl226": 2.04, "Cl226–H224": 2.94, "H228–Si15": 3.13}, "stiff_vibrations_per_cm": [2165, 2173, 2267, 2282, 3010], "bonded_neighbours_Å": {"Si15": "H207 1.49, C31 1.87, C30 1.87, C27 1.88", "H224": "C31 1.10", "Si225": "H229 1.47, H228 1.47, Cl227 2.04, Cl226 2.04", "Cl226": "Si225 2.04", "H228": "Si225 1.47"}, "loewdin_charges_e": {"Si15": 0.98, "H224": 0.2, "Si225": 0.95, "Cl226": -0.23, "H228": -0.1, "mean of all atoms": 0.04}, "gap_eV": {"r²SCAN+rVV10": 3.35, "HSE06-D3(BJ)": 3.98}, "dipole_e_Å": -2.23}, {"state": "the path's start", "is": "a minimum", "energy_eV": -0.27, "lengths_Å": {"Si225–C30": 4.86, "Cl226–H223": 3.1, "Si225–Cl226": 2.05, "C30–H223": 1.1}}, {"state": "the saddle", "is": "a saddle", "energy_eV": 3.16, "lengths_Å": {"Si225–C30": 2.81, "Cl226–H223": 1.29, "Si225–Cl226": 4.27, "C30–H223": 4.0}, "angles_deg": {"Cl226–Si225–C30": 80, "H223–C30–Si225": 73, "Si225–Cl226–H223": 76, "C30–H223–Cl226": 114}, "imaginary_wavenumber_per_cm": 37, "stiff_vibrations_per_cm": [1691, 2147, 2293, 2353, 2773], "bonded_neighbours_Å": {"C30": "Si15 1.76, Si14 1.83, Si46 1.84", "H223": "Cl226 1.29", "Si225": "H228 1.46, H229 1.47, H207 1.58, Cl227 2.07, Si15 2.76", "Cl226": "H223 1.29"}, "loewdin_charges_e": {"C30": -1.07, "H223": 0.25, "Si225": 0.88, "Cl226": -0.19, "mean of all atoms": 0.04}, "gap_eV": {"r²SCAN+rVV10": 2.7, "HSE06-D3(BJ)": 3.32}, "dipole_e_Å": -2.51, "other_bonds_since_the_reactants": "Si15–Si225 and H207–Si225 formed"}, {"state": "the path's end", "is": "a minimum", "energy_eV": 1.03, "lengths_Å": {"Si225–C30": 1.91, "Cl226–H223": 1.29, "Si225–Cl226": 4.09, "C30–H223": 5.58}, "stiff_vibrations_per_cm": [2178, 2235, 2241, 2314, 2848], "bonded_neighbours_Å": {"C30": "Si15 1.90, Si14 1.90, Si225 1.91, Si46 1.94", "H223": "Cl226 1.29", "Si225": "H228 1.47, H229 1.48, C30 1.91, Cl227 2.07", "Cl226": "H223 1.29"}, "loewdin_charges_e": {"C30": -1.0, "H223": 0.26, "Si225": 0.87, "Cl226": -0.18, "mean of all atoms": 0.04}, "gap_eV": {"r²SCAN+rVV10": 3.37, "HSE06-D3(BJ)": 3.99}, "dipole_e_Å": -2.71}, {"state": "the surface after the step", "is": "a minimum", "lengths_Å": {"Si225–C30": 1.9}, "stiff_vibrations_per_cm": [2177, 2217, 2223, 2329], "bonded_neighbours_Å": {"C30": "Si225 1.90, Si15 1.90, Si14 1.90, Si46 1.93", "Si225": "H228 1.46, H229 1.48, C30 1.90, Cl227 2.07"}, "loewdin_charges_e": {"C30": -1.0, "Si225": 0.88, "mean of all atoms": 0.04}, "gap_eV": {"r²SCAN+rVV10": 3.36, "HSE06-D3(BJ)": 3.98}, "band_edges_from_the_vacuum_eV": {"r²SCAN+rVV10": {"highest_filled": -6.07, "lowest_empty": -2.71}, "HSE06-D3(BJ)": {"highest_filled": -6.46, "lowest_empty": -2.48}}, "dipole_e_Å": -2.56}, {"state": "the leaving gas", "is": "a molecule of HCl", "lengths_Å": {"Cl226–H223": 1.28}, "stiff_vibrations_per_cm": [2971], "bonded_neighbours_Å": {"H223": "Cl226 1.28", "Cl226": "H223 1.28"}, "loewdin_charges_e": {"H223": 0.28, "Cl226": -0.19, "mean of all atoms": 0.05}, "homo_lumo_gap_eV": {"r²SCAN+rVV10": 7.77, "HSE06-D3(BJ)": 8.29}}]}, "structures": {"about": "Positions in Å of the reacting groups and the atoms that hold them, with the vacuum along +z. The slab is periodic in its plane, so two bonded atoms may be printed a cell apart. The minima and saddles are r²SCAN+rVV10's.", "the path's start": "Si14 3.08 8.77 12.75; Si15 6.15 8.77 12.75; C30 4.61 9.64 12.12; Si46 4.61 9.75 10.24; H207 6.15 8.76 14.24; H223 4.62 10.65 12.55; Si225 6.52 11.10 16.35; Cl226 6.35 12.18 14.62; Cl227 4.74 10.22 16.79; H228 6.87 12.03 17.43; H229 7.54 10.05 16.14", "the saddle": "Si14 3.10 8.79 12.72; Si15 6.09 8.81 12.51; C30 4.60 9.67 12.13; Si46 4.60 9.77 10.29; H207 6.08 9.04 14.26; H223 2.46 12.85 13.27; Si225 5.58 10.49 14.64; Cl226 1.95 12.74 14.45; Cl227 6.54 10.54 16.46; H228 4.14 10.49 14.90; H229 6.20 11.54 13.83", "the path's end": "Si14 3.07 8.74 12.77; Si15 6.18 8.74 12.76; C30 4.63 9.71 12.25; Si46 4.62 9.78 10.31; H207 6.22 8.70 14.25; H223 1.22 14.02 13.23; Si225 4.83 11.19 13.43; Cl226 1.36 13.22 14.23; Cl227 3.91 10.88 15.26; H228 4.30 12.49 13.00; H229 6.25 11.35 13.79"}, "run_times": ["relaxations with the learned potential PET-MAD and D3(BJ) (224 atoms): 48 s on 8 vCPUs (AMD EPYC).", "search for the step's paths with the learned potential PET-MAD and D3(BJ) (229 atoms): 5,837 s on 16 vCPUs (Intel Xeon).", "r²SCAN+rVV10 relaxation in our DFT code, with the learned potential PET-MAD choosing the steps, 5 runs (224 to 229 atoms): 67 to 168 s each on 16 vCPUs (AMD EPYC, Intel Xeon).", "r²SCAN+rVV10 single point in our DFT code, with a search for lower electronic states, 8 runs (224 to 229 atoms): 127 to 450 s each on 16 vCPUs (AMD EPYC, Intel Xeon, Intel Xeon 6975P-C).", "r²SCAN+rVV10 relaxation of a molecule in our DFT code, with the learned potential PET-MAD choosing the steps, 2 runs (2 to 5 atoms): 17 to 26 s each on 8 vCPUs (AMD EPYC, Intel Xeon).", "r²SCAN+rVV10 single point of a molecule in our DFT code, with a search for lower electronic states, 2 runs (2 to 5 atoms): 21 to 22 s each on 8 vCPUs (AMD EPYC, Intel Xeon).", "r²SCAN+rVV10 search for saddles and their ends in our DFT code, with the learned potential PET-MAD choosing the steps (229 atoms): 1,396 s on 16 vCPUs (AMD EPYC).", "rev-vdW-DF2 single point of a molecule in our DFT code, with a search for lower electronic states, 2 runs (2 to 5 atoms): 11 to 78 s each on 8 vCPUs (AMD EPYC, Intel Xeon).", "RPBE single point of a molecule in our DFT code, with a search for lower electronic states, 2 runs (2 to 5 atoms): 7 to 46 s each on 8 vCPUs (AMD EPYC, Intel Xeon).", "HSE06-D3(BJ) single point of a molecule in our DFT code, with a search for lower electronic states, 2 runs (2 to 5 atoms): 16 to 103 s each on 8 vCPUs (AMD EPYC, Intel Xeon).", "ωB97M-V single point of a molecule in our DFT code, with a search for lower electronic states, 2 runs (2 to 5 atoms): 42 to 220 s each on 8 vCPUs (AMD EPYC, Intel Xeon).", "rev-vdW-DF2 single point in our DFT code, with a search for lower electronic states (224 atoms): 91 s on 16 vCPUs (AMD EPYC).", "RPBE single point in our DFT code, with a search for lower electronic states (224 atoms): 113 s on 16 vCPUs (AMD EPYC).", "HSE06-D3(BJ) single point in our DFT code, with a search for lower electronic states (224 atoms): 23 s on one H200.", "ωB97M-V single point in our DFT code, with a search for lower electronic states (224 atoms): 84 s on one H200.", "rev-vdW-DF2 single points on 4 structures in our DFT code, with a search for lower electronic states (229 atoms): 1,393 s on 16 vCPUs (Intel Xeon).", "RPBE single points on 4 structures in our DFT code, with a search for lower electronic states (229 atoms): 743 s on 16 vCPUs (Intel Xeon).", "HSE06-D3(BJ) single points on 4 structures in our DFT code, with a search for lower electronic states (229 atoms): 7,982 s on 16 vCPUs (Intel Xeon).", "a run of our DFT code that needed more memory (227 atoms): 1,069 s on 16 vCPUs (AMD EPYC).", "ωB97M-V single points on 4 structures in our DFT code, with a search for lower electronic states (229 atoms): 10,576 s on 32 vCPUs (Intel Xeon).", "r²SCAN+rVV10 force constants by finite differences in our DFT code, 5 runs (224 to 229 atoms): 567 to 2,257 s each on 16 vCPUs (AMD EPYC, Intel Xeon, Intel Xeon 6975P-C).", "r²SCAN+rVV10 force constants by finite differences in our DFT code, 2 runs (2 to 5 atoms): 58 to 173 s each on 8 vCPUs (AMD EPYC, Intel Xeon)."]}